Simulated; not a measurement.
{"formula": "Hf3Te2", "space_group": "I4/mmm", "property": "electron–phonon coupling and superconductivity", "method": {"name": "Harmonic phonons and their coupling to the electrons by linear response in r²SCAN, without spin–orbit coupling, and then the isotropic Eliashberg equations, with an assumed μ* of 0.13, the conventional value (arXiv:cond-mat/9604124), which we take at the phonons' root mean square energy", "program": "dft", "known_error": "In our tests on 39 superconductors it gave 0.3 to 5.5 times the measured transition temperature, and typically 1.3 times, on 20 its λ was typically 1.5 times the value inferred from experiment, and a few metals that hardly superconduct, or don't, got transitions of up to 12 K."}, "notes": ["The mesh of phonons stands for a supercell 16 Å wide. The electrons' smearing of 0.4 eV, with which the phonons were calculated, can hide a weak charge-density wave. For the sums over the Fermi surface, the phonons and their coupling were interpolated onto a much denser mesh.", "The anisotropic transition temperature is from equations that let the gap vary over the Fermi surface, and follow the density of states away from the Fermi level.", "A transition temperature of zero means that none was found down to 0.1 K."], "structure": {"cell": {"a": 3.683, "c": 18.253}, "sites": [["Hf", "2a", 0, 0, 0], ["Hf", "4e", 0, 0, 0.4064], ["Te", "4e", 0, 0, 0.1657]], "relaxed_in": "r²SCAN+rVV10", "starting_structure": "a calculated one from the Materials Project"}, "values": {"electron_phonon_coupling_lambda": 0.37, "lambda_by_the_element_that_moves": {"Hf": 0.28, "Te": 0.09}, "three_lowest_branches_share_of_lambda_percent": 60, "most_strongly_coupled_share_of_the_zone_that_gives_half_of_lambda_percent": 32, "superconducting_temperature_K": 0.0, "superconducting_temperature_at_other_mu_star_K": {"0.10": 0.24, "0.16": 0}, "superconducting_temperature_anisotropic_K": 0.33, "sommerfeld_coefficient_with_phonon_enhancement_mJ_per_K2_per_mol_of_formula_units": 5.8, "states_of_both_spins_at_fermi_level_per_eV_per_atom": 0.36, "plasma_energy_eV": 3.0, "root_mean_square_fermi_speed_1e6_m_per_s": 0.49, "coupling_weighted_logarithmic_mean_phonon_energy_meV": 8.7, "coupling_weighted_root_mean_square_phonon_energy_meV": 11, "lambda_times_mean_square_phonon_energy_meV2": 43, "phonon_energy_below_which_half_of_lambda_lies_meV": 8.2, "highest_phonon_energy_meV": 22}, "ground_state": {"method": "r²SCAN+rVV10", "program": "dft", "energy_above_hull_meV_per_atom": 0, "magnetic_order": "none"}, "notes_on_the_results": {"notes": ["The values aren't for the structure given, but for the one to which it relaxes again in r²SCAN without dispersion forces, where its volume is 3.9% larger and its cell's proportions change by 3%.", "With an eighth of the points on the mesh for the Fermi surface, λ comes out within 1%. The full mesh's density of states is within 3% of the converged one. There were 2 runs, in which the phonons' mesh, the k-points and the Fermi surface's mesh stood for supercells of the following widths. At 11, 33 and 89 Å, the softest phonons depended much on their interpolation, and λ was 0.37. The run at 16, 32 and 97 Å gave this result. The phonons were calculated directly at none of the wavevectors that would double the primitive cell, so an instability there could be missed."]}, "run_times": {"this_property": ["r²SCAN single point (5 atoms, 72 k-points): 5 s on 4 vCPUs (AMD EPYC).", "r²SCAN relaxation, 2 runs (5 atoms): 18 s (288 k-points, 6 steps) and 21 s (675 k-points, 5 steps) on 4 vCPUs (AMD EPYC).", "r²SCAN DFPT electron–phonon coupling with its ground state, Boltzmann resistivity and Eliashberg equations (5 atoms, 243 k-points, 9-point q-mesh, 4,608-point fine k- and q-mesh): 56 min on 16 vCPUs (AMD EPYC).", "r²SCAN DFPT electron–phonon coupling with its ground state, Boltzmann resistivity and Eliashberg equations (5 atoms, 200 k-points, 25-point q-mesh, 5,400-point fine k- and q-mesh): 88 min on 60 vCPUs (Intel Xeon).", "Together these used 103 vCPU-hours."]}}